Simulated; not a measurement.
{"material": "amorphous Ge₂₀As₁₃Te₆₇", "family": "selector and phase-change alloys", "design": {"base": "Te", "second": "Ge", "second_percent": 20, "third": "As", "third_percent": 13, "fourth": null, "fourth_percent": 0}, "nominal_atomic_percent": {"As": 13.0, "Ge": 20.0, "Te": 67.0}, "method": "One cell of this glass, which learned potentials quenched from the melt and DFT then relaxed. One cell's values scatter about the glass's. The melts were cooled under a load, which was chosen to bring six trial glasses near their measured densities. So fast a quench leaves more disorder than a real glass has, and the composition may really crystallise or unmix. VASP then calculated the cells in r²SCAN+rVV10 at one k-point, without spin. A cell counts as relaxed if no force is over 0.15 eV/Å. A learned potential proposes how the ions follow a strain or a field, and directions in which it slides are pinned. That can leave one cell's modulus a fifth too high. The moduli are Voigt's averages, an upper bound. Neighbours are counted within 0.4 Å of the sum of their covalent radii but not across four-membered rings, and their means are over the atoms. The mean bond length averages each kind of bond's median. The formation energy is from the elements' crystals and molecules, whose runs had their own cutoff and k-meshes, with no correction. The electrons' responses are plain r²SCAN's. The spectrum is of independent electrons on a finer mesh, with the empty bands raised by HSE06's shift. Tauc's line is fitted where α is 100,000 to 400,000 per cm. The index is at 1550 nm, from that spectrum alone. The index leaves out the defects' absorption, below the Tauc gap or under 0.25 eV in r²SCAN. A nearly gapless cell's index can be a fifth from the others'.", "check_against_measurements": {"summary": "Against measurements on chalcogenide films and glasses, this method's mean error, and its root-mean-square error in a change, were: density 3% low and 4% (32 cases, and 1 with no value); Young's modulus 14% low and 20% (32 cases); index 7% high and 11% (18 cases); dielectric constant κ 4% high and 24% (8 cases, and 2 with no value); Tauc gap 22% low and 29% (27 cases). Over amorphous materials of all sorts, they were 1% high and 2% for 50 bond lengths, and 1% high and 13% for 53 coordination numbers. Between like materials the Tauc gap did no better than predicting no change. There were too few cases to judge dielectric constant κ. No formation energy or thermal conductivity was compared.", "properties": {"density": {"bar": "met", "least_change_taken_as_resolved": "10%"}, "Young's modulus": {"bar": "missed, with an error in a change of 20%, against a bar of 13% and 44% for predicting no change", "least_change_taken_as_resolved": "22%"}, "refractive index": {"bar": "missed, with an error in a change of 11%, against a bar of 3.5% and 22% for predicting no change", "least_change_taken_as_resolved": "13%"}, "mean bond length": {"bar": "missed, with an error in a change of 2.7% among films, against a bar of 2% and 22% for predicting no change", "least_change_taken_as_resolved": "4%"}, "mean coordination number": {"bar": "missed, with an error in a change of 13% (15% among films), against a bar of 10% and 69% for predicting no change", "least_change_taken_as_resolved": "17%"}}, "failed": {"Tauc gap, between like materials": "an error in a change of 29%, against a bar of 9% and 24% for predicting no change"}}, "atoms_in_the_cell": {"As": 14, "Ge": 20, "Te": 68}, "density_g_per_cm3": 5.298, "youngs_modulus_gpa": 20.306, "mean_coordination": 2.588, "mean_bond_length_angstrom": 2.652, "formation_energy_ev_per_atom": 0.071, "static_dielectric_constant": 21.686, "refractive_index": 4.112, "tauc_gap_ev": 0.752, "bulk_modulus_gpa": 15.87, "shear_modulus_gpa": 7.89, "electronic_dielectric_constant": 13.909, "hse06_gap_between_levels_at_gamma_ev": 0.846, "failures": [], "structure_from_the_learned_potential": {"cubic_cell_side_angstrom": 15.12, "positions_angstrom": {"As": [[13.308, 7.488, 4.328], [6.452, 4.281, 13.926], [8.093, 6.719, 11.438], [4.511, 2.725, 13.774], [5.78, 5.886, 12.128], [4.914, 7.762, 13.508], [13.006, 2.003, 1.946], [7.779, 3.238, 12.089], [4.143, 9.057, 1.734], [0.471, 8.534, 4.244], [10.849, 2.356, 0.701], [10.915, 4.582, 1.801], [14.532, 3.085, 0.27], [3.164, 4.054, 10.676]], "Ge": [[10.004, 13.718, 10.697], [10.82, 3.533, 7.129], [10.448, 3.312, 3.868], [7.413, 2.688, 1.133], [14.754, 11.513, 4.298], [11.764, 10.345, 11.177], [10.923, 10.623, 3.868], [14.343, 5.472, 0.931], [2.587, 0.424, 0.537], [10.582, 10.051, 0.257], [13.608, 7.087, 12.45], [7.582, 8.819, 4.101], [5.643, 11.336, 4.882], [3.908, 8.156, 4.019], [6.781, 9.344, 13.074], [10.411, 15.024, 8.618], [12.899, 7.157, 6.821], [6.767, 14.323, 7.083], [0.065, 9.675, 9.865], [0.739, 14.863, 2.03]], "Te": [[4.123, 11.603, 12.358], [5.59, 13.919, 4.773], [9.915, 8.271, 3.118], [0.043, 8.21, 7.681], [12.782, 3.185, 13.471], [9.176, 1.291, 2.659], [9.006, 8.416, 13.941], [3.803, 8.095, 10.177], [12.294, 11.17, 13.571], [1.551, 2.184, 9.608], [0.468, 8.768, 12.301], [7.667, 10.351, 6.212], [0.93, 1.609, 3.82], [13.994, 5.104, 3.553], [5.435, 6.962, 0.828], [5.722, 5.03, 8.25], [4.542, 14.092, 1.365], [9.279, 13.766, 6.672], [10.729, 8.558, 7.292], [5.696, 12.811, 8.955], [2.359, 10.871, 9.368], [9.031, 1.236, 13.18], [9.486, 11.208, 10.272], [14.439, 4.742, 11.604], [12.973, 0.053, 8.353], [3.704, 14.823, 9.4], [3.392, 10.226, 5.548], [9.695, 4.889, 12.586], [4.682, 7.488, 7.582], [12.065, 1.997, 5.443], [6.538, 0.255, 15.031], [13.522, 14.803, 0.894], [3.865, 1.637, 5.966], [12.691, 4.979, 8.261], [8.29, 5.74, 8.929], [8.494, 5.37, 1.796], [7.685, 14.629, 11.444], [11.791, 7.784, 10.708], [6.389, 1.785, 7.306], [0.085, 8.926, 1.6], [12.99, 1.233, 10.893], [12.903, 11.279, 2.347], [3.411, 2.949, 1.109], [9.406, 12.478, 0.538], [5.454, 2.763, 2.946], [6.292, 10.509, 2.389], [1.538, 12.508, 2.681], [2.292, 11.406, 14.408], [6.443, 9.39, 10.44], [11.915, 10.838, 6.306], [1.511, 5.879, 9.681], [9.04, 12.393, 3.268], [2.057, 6.386, 4.276], [1.008, 14.87, 6.081], [13.446, 11.56, 9.58], [2.44, 3.568, 7.321], [1.25, 13.543, 9.012], [13.715, 13.773, 5.269], [12.451, 6.849, 14.799], [2.46, 4.34, 13.155], [2.191, 0.256, 13.081], [1.416, 6.79, 0.432], [9.373, 2.279, 8.967], [12.005, 14.127, 12.371], [6.322, 11.701, 14.041], [9.241, 4.867, 5.538], [0.53, 13.198, 13.303], [6.059, 6.752, 4.519]]}}, "structure_relaxed_by_dft": {"cubic_cell_side_angstrom": 15.188, "positions_angstrom": {"As": [[13.472, 7.629, 4.39], [6.331, 4.413, 13.746], [7.955, 6.831, 11.224], [4.444, 2.786, 13.781], [5.6, 6.089, 12.074], [4.899, 7.914, 13.646], [13.215, 1.836, 1.944], [7.609, 3.344, 11.878], [4.178, 8.957, 1.844], [0.619, 8.556, 4.538], [11.134, 2.069, 0.533], [10.915, 4.235, 1.672], [14.597, 3.104, 0.272], [3.271, 4.208, 10.988]], "Ge": [[9.903, 13.925, 10.638], [10.905, 3.54, 7.064], [10.423, 3.137, 3.824], [7.436, 2.167, 1.585], [14.796, 11.308, 4.246], [11.813, 10.584, 11.202], [10.957, 10.655, 3.837], [14.382, 5.492, 0.997], [2.788, 0.226, 0.515], [10.689, 9.93, 0.2], [13.754, 7.409, 12.573], [7.676, 8.784, 4.208], [5.633, 11.354, 5.016], [4.036, 7.98, 4.103], [6.847, 9.408, 13.158], [10.436, 0.021, 8.58], [12.913, 7.158, 6.853], [6.886, 14.549, 7.067], [0.073, 9.967, 9.879], [0.881, 14.744, 1.911]], "Te": [[4.189, 11.585, 12.501], [5.598, 13.961, 4.852], [9.987, 8.308, 3.132], [15.152, 8.173, 7.907], [12.568, 3.176, 13.767], [9.017, 1.024, 3.265], [9.069, 8.338, 13.867], [3.999, 8.585, 10.426], [12.193, 11.431, 13.598], [1.773, 2.155, 9.924], [0.461, 9.191, 12.366], [7.624, 10.282, 6.359], [0.985, 1.481, 3.64], [13.889, 5.187, 3.603], [5.71, 7.077, 0.814], [5.293, 4.923, 8.278], [4.843, 14.158, 1.397], [9.387, 14.001, 6.55], [10.669, 8.461, 7.294], [5.946, 13.065, 9.001], [2.379, 11.141, 9.301], [8.933, 1.416, 13.039], [9.555, 11.38, 10.148], [14.599, 5.11, 11.659], [12.987, 0.394, 8.404], [3.781, 15.12, 9.514], [3.378, 10.14, 5.487], [9.603, 4.958, 12.154], [3.893, 7.324, 7.926], [12.173, 1.98, 5.406], [6.781, 0.335, 14.961], [13.818, 14.863, 0.626], [3.809, 1.742, 6.062], [12.662, 4.993, 8.334], [7.839, 5.98, 8.683], [8.441, 4.536, 0.966], [7.511, 14.844, 11.274], [11.912, 8.008, 10.81], [6.487, 1.992, 7.178], [0.559, 8.926, 1.871], [12.833, 1.553, 10.99], [12.897, 11.41, 2.339], [3.373, 2.836, 1.143], [9.491, 12.366, 0.524], [5.325, 2.569, 3.086], [6.326, 10.451, 2.554], [1.567, 12.393, 2.734], [2.459, 11.42, 14.659], [6.582, 9.685, 10.473], [11.804, 10.768, 6.324], [1.511, 5.98, 9.931], [9.01, 12.333, 3.271], [2.197, 6.244, 4.588], [1.128, 14.845, 6.031], [13.519, 11.845, 9.64], [2.309, 3.537, 7.463], [1.377, 13.824, 8.893], [13.964, 13.448, 5.662], [12.639, 7.057, 14.93], [2.277, 4.264, 13.378], [2.512, 0.086, 13.115], [1.516, 6.646, 0.646], [9.309, 2.371, 8.84], [11.901, 14.362, 12.296], [6.51, 11.798, 14.076], [9.407, 4.911, 5.441], [0.71, 13.17, 13.452], [6.239, 6.664, 4.556]]}}, "run_times": ["melt and quench on a learned NEP in LAMMPS, and an anneal on PET-MAD-S 1.6, 6 runs (98 to 102 atoms): 897 to 1,149 s each on 4 vCPUs (AMD EPYC).", "r²SCAN+rVV10 relaxation in VASP, 6 runs (98 to 102 atoms): 806 to 1,910 s each on 16 vCPUs (AMD EPYC, Intel Xeon).", "r²SCAN response to a field in VASP, 4 runs (98 to 102 atoms): 1,961 to 3,389 s each on 16 vCPUs (AMD EPYC, Intel Xeon).", "r²SCAN+rVV10 force constants in VASP, 4 runs (98 to 102 atoms): 547 to 1,022 s each on 16 vCPUs (AMD EPYC, Intel Xeon).", "r²SCAN+rVV10 elastic constants in VASP, 6 runs (98 to 102 atoms): 855 to 1,613 s each on 16 vCPUs (AMD EPYC, Intel Xeon).", "HSE06 levels in VASP, 4 runs (98 to 102 atoms): 203 to 274 s each on 16 vCPUs (AMD EPYC, Intel Xeon).", "r²SCAN optical spectrum in VASP, 4 runs (98 to 102 atoms): 563 to 1,062 s each on 16 vCPUs (AMD EPYC, Intel Xeon)."]}